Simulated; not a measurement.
{"formula": "HgC12N6H8Br2", "space_group": "P-1", "property": "spin–orbit splittings at the band edges", "method": {"name": "r²SCAN with spin–orbit coupling", "program": "dft", "known_error": "In our tests on 11 semiconductors with no atom heavier than tellurium, r²SCAN's split-off energies were typically 5% under the measured ones (in Carrier and Wei, arXiv:cond-mat/0403409), while its gaps are usually too narrow, and its spin splittings have had only one test against measurement (Sakano et al., arXiv:1205.3005)."}, "notes": ["The bands, and so the gap, were made self-consistent with spin–orbit coupling, with no atom moved.", "The crystal has an inversion, which with time reversal keeps every level twofold, so no band's spins are split.", "Coordinates of k are in the reciprocal axes of the conventional cell.", "The remaining notes are on the crystal's structure and ground state.", "The gap in r²SCAN+rVV10 is typically 20 to 30% too narrow, by our tests."], "structure": {"cell": {"a": 7.424, "b": 7.664, "c": 7.414, "alpha": 114.87, "beta": 92.88, "gamma": 109.2}, "sites": [["Hg", "1a", 0, 0, 0], ["C", "2i", 0.1505, 0.5072, 0.4194], ["C", "2i", 0.3263, 0.5156, 0.3344], ["C", "2i", 0.3436, 0.486, 0.8101], ["C", "2i", 0.3441, 0.2986, 0.6652], ["C", "2i", 0.4886, 0.703, 0.4099], ["C", "2i", 0.4871, 0.3349, 0.1221], ["N", "2i", 0.0037, 0.3211, 0.3566], ["N", "2i", 0.1489, 0.6869, 0.5625], ["N", "2i", 0.3252, 0.3353, 0.1908], ["H", "2i", 0.216, 0.4944, 0.8724], ["H", "2i", 0.2153, 0.1555, 0.6087], ["H", "2i", 0.4844, 0.8446, 0.5277], ["H", "2i", 0.482, 0.1858, 0.0073], ["Br", "2i", 0.1383, 0.8291, 0.1652]], "relaxed_in": "r²SCAN+rVV10", "starting_structure": "a measured one from the Crystallography Open Database"}, "values": {"r²SCAN_gap_without_the_coupling_eV": 1.36, "r²SCAN_gap_with_the_coupling_eV": 1.35, "valence_top_at": "zone-boundary point k = (0.5, 0, 0)", "conduction_bottom_at": "near k = (0.5, −0.25, 0.08)", "valence_spin_splitting_meV": 0, "valence_spin_splitting_coefficient_α_eV_Å": 0, "conduction_spin_splitting_meV": 0, "conduction_spin_splitting_coefficient_α_eV_Å": 0}, "ground_state": {"method": "r²SCAN+rVV10", "program": "dft", "energy_above_hull_meV_per_atom": 337, "magnetic_order": "none"}, "notes_on_the_results": {"notes": ["Without the coupling, neither edge is a threefold level that lies clear of the other bands, so no split-off energy is given.", "The remaining notes are on the crystal's structure and ground state.", "Its volume ends 6% smaller and its cell's c ends 6% shorter than in the measured structure from which it began. The calculation leaves out thermal and zero-point expansion."]}, "run_times": {"this_property": ["r²SCAN single point (29 atoms, 3×3×3 k-mesh): 17 s on 4 vCPUs (AMD EPYC).", "r²SCAN single point (29 atoms, 120 k-points): 12 s on 16 vCPUs (AMD EPYC).", "r²SCAN single point with band energies, 2 runs (29 atoms, 3×3×3 k-mesh): 6 s (bands at 8 k-points) and 15 s (bands at 124 k-points) on 16 vCPUs (AMD EPYC).", "r²SCAN+SOC single point with band energies (29 atoms, 3×3×3 k-mesh, with a search for the band edges over many further k-points): 16 s on 16 vCPUs (AMD EPYC).", "Together these used 14 vCPU-minutes."]}}